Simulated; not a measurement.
{"formula": "GdAgSi", "space_group": "P-62m", "property": "surface energy and work function", "of": {"face": "(1 0 -1 0)", "terminations": ["GdAgSi, with Ag at 1.53 Å beneath it as cut", "Ag, with Si at 0.52 Å beneath it as cut"]}, "method": {"name": "r²SCAN on a slab", "program": "dft", "known_error": "In our r²SCAN tests on four faces of Fe and Ni, work functions were 0.25 to 1.0 eV too low, and Fe's mean surface energy matched measurement; other magnets' are untested."}, "notes": ["The slab was started in the crystal's magnetic order, and no other was tried at the face.", "The surface stress is rough: in our test on one face of a metal, it went from 0.8 to 1.9 N/m with the mesh and the thickness.", "The moments are sizes, for each element's outermost atoms, however deep those lie. Each is within a sphere whose radius is about 0.4 of its atom's shortest bond, so a change in that bond at the face changes the value by that alone.", "The cut breaks 13.4 Gd–Ag (3.33 Å), 10.0 Ag–Si (2.71 to 2.75 Å), 10.0 Gd–Si (2.96 to 3.00 Å), 6.7 Ag–Ag (3.05 Å) and 6.7 Gd–Gd (3.69 Å) bonds per nm², for the two new faces together.", "The slab's two sides differ, so its energy and stress are their means, and any pair of numbers is in the order of the terminations.", "The slab is bare and stoichiometric. A learned potential (PET-OMat, with Tb for Gd) chose its cut and starting positions, from which r²SCAN relaxed it, with its middle held. A reconstruction may have been missed, and no other thickness was tried.", "The remaining notes are on the crystal's structure and ground state.", "r²SCAN can choose the wrong magnetic order in a metal."], "caution": "The crystal's structure or ground state is in some doubt; see the notes after the results.", "structure": {"cell": {"a": 7.087, "c": 4.226}, "sites": [["Gd", "3f", 0.4173, 0, 0], ["Ag", "3g", 0.7512, 0, 0.5], ["Si", "1a", 0, 0, 0], ["Si", "2d", "1/3", "2/3", 0.5]], "relaxed_in": "r²SCAN", "starting_structure": "a calculated one from the Materials Project", "slab": {"atoms": 18, "thickness_A": 12.3, "surface_cell": {"a": 4.23, "b": 7.09, "gamma": 90.0}}}, "values": {"mean_surface_energy_J_per_m2": 1.44, "work_function_eV": [3.39, 4.08], "mean_tensile_surface_stress_averaged_over_directions_N_per_m": 0.7, "outer_atoms_move_out_from_slab_middle_A": [{"Gd": -0.03, "Ag": -0.21, "Si": -0.03}, {"Ag": -0.2}], "moment_within_spheres_of_topmost_atoms_μB": [{"Gd": 7.1}, {"Gd": 7.08}], "their_moment_within_spheres_in_the_crystal_μB": [{"Gd": 7.09}, {"Gd": 7.09}]}, "ground_state": {"method": "r²SCAN", "program": "dft", "energy_above_hull_meV_per_atom": 0, "magnetic_order": "antiferromagnetic", "kind_of_order_is_decided_in_this_method": false}, "notes_on_the_results": {"notes": ["Another cut of this face gives 1.44 J/m², as the mean of its two sides.", "Another cut of this face gives 1.45 J/m².", "The remaining notes are on the crystal's structure and ground state.", "Learned potentials relaxed some other structures of this formula and put them higher, and DFT didn't calculate them, so one may still be lower.", "The magnetic order is undecided, since the lowest states are too close to rank with confidence."]}, "run_times": {"this_property": ["The learned potential PET-OMat, first guess at the structure, which DFT may not use (18 atoms): 9 s on 4 vCPUs (Intel Xeon).", "The learned potential PET-OMat, screening and relaxations of candidate slabs, 3 runs (at most 96 atoms): from 40 s (1 face) to 1.7 min (9 faces) on 16 vCPUs, summing to 3.1 min.", "r²SCAN relaxation in a fixed cell, 5 runs (spin-polarised, cell with vacuum, 5 steps): from 79 s (18 atoms, 54 k-points) to 5.1 min (72 atoms, 12 k-points) on 16 vCPUs (AMD EPYC), summing to 19 min.", "r²SCAN single point, 9 runs (spin-polarised): from 72 s (18 atoms, 104 k-points, cell with vacuum) to 13 min (54 atoms, 40 k-points, cell with vacuum) on 16 vCPUs (AMD EPYC), summing to 39 min.", "Together these used 16 vCPU-hours.", "These runs were for 5 cuts of its faces together."]}}